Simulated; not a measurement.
{"formula": "BaSn2Te4", "space_group": "I422", "property": "relaxed structure and formation energy", "method": {"name": "r²SCAN+rVV10", "program": "dft"}, "notes": ["A learned potential took the relaxation's first steps, and DFT finished it. No distortion of lower symmetry was looked for, except any that an order of spins or orbitals brings, so the crystal may be unstable against one.", "The values with spin–orbit coupling rest on a further run, with no atom moved. All the others leave it out.", "The hull is built from a list of measured and predicted phases of these elements, in the same method. Most of those were relaxed by a learned potential and then loosely by DFT, which in a few left the potential's cell as it was.", "The states at the Fermi level are averaged over about 0.1 eV.", "The formation energy is relative to bcc Ba, grey Sn and trigonal Te.", "Our list of phases has no other structure of this formula, so none was compared."], "values": {"formation_energy_eV_per_atom": -0.696, "energy_above_hull_meV_per_atom": 98, "cohesive_energy_eV_per_atom": 3.44, "band_gap_eV": 0.0, "states_at_fermi_level_per_eV_per_atom": 0.29, "unenhanced_sommerfeld_coefficient_mJ_per_K2_per_mol_of_atoms": 0.68, "density_g_per_cm3": 5.57, "volume_Å3_per_atom": 37.7, "magnetic_order": "none", "formation_energy_with_spin_orbit_eV_per_atom": -0.691, "band_gap_with_spin_orbit_eV": 0.0, "states_at_fermi_level_with_spin_orbit_per_eV_per_atom": 0.29, "dimensions_of_bonding": 3, "is_polar": false, "nearest_neighbours_Å": {"Sn–Te": 2.92, "Ba–Te": 3.59}, "neighbours": {"Ba": "8 Te at 3.59 Å", "Sn": "4 Te at 2.92 Å [SnTe₄ tetrahedron, angles 103 to 113°]", "Te": "2 Sn at 2.92 Å (77° apart) and 2 Ba at 3.59 Å"}, "shortest_distances_of_other_pairs_Å": {"Sn–Sn": 3.65}, "lowest_mixture_of_other_formulas": [{"formula": "Ba2SnTe5", "space_group": "Pnma", "share_of_atoms": 0.571, "formation_energy_eV_per_atom": -1.176, "structure_is_from": "the Materials Project"}, {"formula": "SnTe", "space_group": "Fm-3m", "share_of_atoms": 0.429, "formation_energy_eV_per_atom": -0.283, "structure_is_from": "the Materials Project"}], "energy_above_that_mixture_meV_per_atom": 98}, "structure": {"cell": {"a": 8.498, "c": 7.31}, "sites": [["Ba", "2a", 0, 0, 0], ["Sn", "4c", 0, 0.5, 0], ["Te", "8j", 0.1895, 0.6895, 0.25]], "relaxed_in": "r²SCAN+rVV10", "before_relaxation": {"source": "a calculated one from the Alexandria database", "space_group": "I422", "cell": {"a": 8.663, "c": 7.331}, "sites": [["Ba", "2a", 0, 0, 0], ["Sn", "4c", 0, 0.5, 0], ["Te", "8j", 0.1891, 0.6891, 0.25]]}}, "notes_on_the_results": {"notes": ["Through its 8 Te, Ba shares edges with 4 Sn, and corners with 8 Ba and 8 Sn. Through its 4 Te, Sn shares edges with 2 Ba and 2 Sn, and corners with 4 Ba.", "No moments survive from a start with parallel spins.", "Its electrons could fill whole bands, but these overlap the next by at least 0.95 eV."], "on_the_method": {"known_error": "On compounds with a large volume per atom in our tests, it missed measured formation enthalpies by 0.06 eV per atom and volumes by 1.7% on average. Its competing phases and elements may have used any of our builds. Put on one zero, their energies agreed within 0.13 meV per atom in nine of ten, but about one magnetic run in fifty ended in another state."}}, "run_times": {"relaxation_and_ground_state": ["The learned potential PET-MAD, first guess at the structure, which DFT may not use (7 atoms): 16 s on 4 vCPUs (AMD EPYC).", "r²SCAN+rVV10 single point, 3 runs (7 atoms): from 9 s (5×5×5 k-mesh, light settings) to 11 s (5×5×5 k-mesh, spin-polarised, light settings) on 4 vCPUs, summing to 31 s.", "r²SCAN+rVV10 relaxation, 2 runs (7 atoms, 5 steps): 9 s (144 k-points) and 12 s (7×7×7 k-mesh) on 16 vCPUs (AMD EPYC).", "r²SCAN+rVV10 single point with band energies (7 atoms, 192 k-points, bands at 84 k-points): 10 s on 16 vCPUs (AMD EPYC).", "r²SCAN+rVV10 single point with density of states (7 atoms, 4×4×4 k-mesh, 8×8×8 k-mesh for the density of states): 17 s on 4 vCPUs (AMD EPYC).", "r²SCAN+rVV10+SOC single point with density of states (7 atoms, 4×4×4 k-mesh, 8×8×8 k-mesh for the density of states): 30 s on 16 vCPUs (AMD EPYC).", "Together these used 21 vCPU-minutes."]}}